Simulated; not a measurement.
{"property": "capture of carriers at a defect's level", "host": "4H-SiC", "formula": "SiC", "space_group": "P6_3mc", "defect": "Sc on a site of Si", "symbol": "Sc_Si", "level": "(0/-1)", "lies_on": "the quasi-cubic site of Si", "series": ["Capture at the levels of Sc_Si in 4H-SiC", "Capture at the (0/-1) level of Sc_Si in 4H-SiC, alone and with a neighbouring defect", "Capture at the (0/-1) level of defects on a site of Si in 4H-SiC", "Capture at the (0/-1) level of Sc on a group-IV site, in several hosts"], "method": "Every value is calculated by DFT, and not measured, in our plane-wave PAW DFT code. Each is under its method's name: the screened hybrid HSE06; DD-r²SCAN, which is r²SCAN with a share of 1/ε∞ = 0.151 of unscreened exact exchange; the middle-range hybrid HISS; or plain r²SCAN, whose gap is too narrow. The cell has 160 sites, on r²SCAN's lattice, with a shifted 2×2×2 k-mesh and smooth cutoffs centred on 390 eV (HSE06, DD-r²SCAN, HISS and r²SCAN). Each charge's start came from a search of many sites, shapes and spins in r²SCAN and HSE06, on an earlier build. HSE06 relaxed those starts. To find two states that a downhill path joins, one charge's structure is then given the other charge and relaxed. Each method relaxed both states at those spins, and followed each along the line through the minima, with closed shells kept unpolarised. Lower electronic states were searched for at both minima's structures, and not at the other points. The points take a looser SCF tolerance than the default, which moved a test's energy by under 0.2 meV. Where the carrier leaves its orbital on the defect, the difference of the two curves is extended as a straight line. Levels have Kumagai and Oba's correction (Phys. Rev. B 89, 195205), and count from that method's own band edges. The ions beyond the cell are added, as a second vibration that a point charge displaces, to the relaxation energies, Huang–Rhys factors, light, barriers and cross-sections. Cross-sections follow Alkauskas, Yan and Van de Walle (Phys. Rev. B 90, 075202), on each method's anharmonic curves. All take HSE06's electron–phonon coupling with the bands within 26 meV of the edge, uncorrected for the cell's charge, and a point charge's Sommerfeld factor at HSE06's harmonic mean mass. That analysis is by our own code. There is no spin–orbit coupling, dispersion term, vibrational entropy or narrowing of the gap by vibrations.", "lab_check": {"result": "This kind missed most of the marks that were set before it was compared with measurements. Only its levels passed. The figures are HSE06's, mostly for Si, Ge and GaN, and no gate oxide or silicon nitride was checked.", "levels": "Passed in HSE06 and DD-r²SCAN, and missed in the other two. 55 of 57 were found, and missed by 0.13 eV on average (10% of the gap), and by up to 0.67. DD-r²SCAN's missed by 0.13, HISS's by 0.18 and r²SCAN's by 0.28. Differences within a host missed by 0.14 eV, which is 90% of their mean size, though those over 0.2 eV had the right sign in 93% of pairs. The only three in oxides (Ga₂O₃ and ZnO) were all about 0.4 eV too shallow (34 to 71% of their depth). HSE06's gaps of GaN and AlN are 8% too narrow, and the other hybrids' 5 to 16% too wide. Oxides' gaps may be further off.", "relaxation_energies": "Missed. 20 were too large by 0.17 eV on average (53% of the measured mean), as an offset and not a factor, and the other hybrids' were larger still. In GaN about 0.07 eV of that comes from how the measured ones are defined. Changes within a host were good to 28%, and those over 0.1 eV had the right sign in 96% of pairs. Ten phonon energies were 37% too low, largely as they leave out the ions beyond the cell.", "light": "Missed. All 16 energies were too low, by 0.45 eV on average (17%; DD-r²SCAN's missed by 12% and HISS's by 11%) and by up to 1.3 in ZnO, though changes over 0.2 eV within a host all had the right sign. Ten widths in GaN were within 11% on average, but their order was unreliable.", "cross_sections": "Missed badly. 30 of 44 got a value. The 16 that release under three times their relaxation energy were off by a median factor of 10, and by up to 10⁵. The other 14 were off by a median factor of about 6,000, and by up to 10¹⁰ or more, nearly all too low, as were all 7 at attractive centres.", "barriers": "Missed. The cross-sections' own had a value for only 11, which missed by 0.02 eV on average, or as much as their size. Of the 16 classical barriers on the curves, 8 were under 0.1 eV, and the rest were 0.12 to 2.3 eV. So a high barrier or a small cross-section here doesn't show that the real capture is slow."}, "known_error": "A random sample, of 69 levels of 25 defects, was repeated in HSE06 in a cell about twice as large, at one k-point. In gaps over 2 eV the levels moved by 0.3% of the gap on average, the relaxation energies by 1.5% of their mean and the barriers by 5% of theirs. In narrower gaps those were 1.3%, 7% and 27%, the last mostly in a few cases. Cross-sections typically moved under twofold, but at worst by over 10⁵ (in Ge). By the later, fuller set of those repeats, about one in nine distances between the minima, and one in seven Huang–Rhys factors, moved by 10% or more. Searching 26 crossings in all coordinates changed their barriers by about 20% of their mean, and lowered 5 by over 0.1 eV. In a small cell, VASP's HSE06 repeated 172 sums of the two relaxation energies to 0.3% of their mean in the wider gaps, and to 0.5% in the narrower. In one more it ended in another electronic state, and was 55% higher. A barrier that rests on an extended curve is rough. Searching 61 defects again, with three times the random moves, found a lower state at 7 of their 183 stable charges (4%).", "definitions": "Q is the mass-weighted distance along the straight line from the higher charge's minimum (x = 0) to the lower's (x = 1). A charge's relaxation energy is its energy at the other's structure above its own minimum. Its phonon energy is from the cell's curvature along Q about that minimum, and its Huang–Rhys factor counts the phonons in its relaxation. A barrier on the curves is the least classical energy at which the two states meet, with the carrier at its band's edge. Tunnelling or a crossing off the line can make a real activation energy far lower, and a repulsive centre's field adds to it. Marcus's is (released − λ)²/4λ, for the mean relaxation energy λ, where the two are within twofold. A capture is inverted if it releases more than the final charge's relaxation energy. Light's energies are vertical ones, between the level and that band's edge. They're given where they lie in the gap and both charges keep the carrier on the defect, and don't show that it glows. A width is at half height, for a Gaussian. It takes one vibration along the line for all those in the cell, and so is narrower than they would give wherever soft and stiff ones both take part. A cross-section is for direct capture by many phonons alone, into one final structure, and is the coefficient over √(3kT/m), with the density-of-states mass. It leaves out capture through excited or hydrogen-like states, other vibrations, Auger capture and light, so a real one can be far larger. The carrier is taken to be in its band, though many oxides trap holes by themselves. A host's atom between the sites, with an empty site beside it, has sometimes just swung aside by about 1 Å, with its bonds whole. A small v is a vacancy.", "band_gap_eV": {"HSE06": 3.14, "DD-r²SCAN": 3.5, "HISS": 3.68, "r²SCAN": 2.61}, "level_above_valence_band_eV": {"HSE06": 0.47, "DD-r²SCAN": 0.64, "HISS": 0.7, "r²SCAN": 0.23}, "distance_between_the_minima_u½Å": {"HSE06": 1.08, "DD-r²SCAN": 1.09, "HISS": 1.1, "r²SCAN": 0.89}, "longest_move_of_an_atom_Å": {"HSE06": 0.14, "DD-r²SCAN": 0.14, "HISS": 0.14, "r²SCAN": 0.11}, "part_of_each_relaxation_energy_from_ions_beyond_the_cell_eV": 0.09, "states": [{"charge": 0, "net_spin_μB": 1, "structure_in_HSE06": "One Sc lies on a 4-fold site of Si, with 4 C at 2.10 to 2.16 Å.", "relaxation_energy_eV": {"HSE06": 0.34, "DD-r²SCAN": 0.38, "HISS": 0.48, "r²SCAN": 0.17}, "phonon_energy_meV": {"HSE06": 47, "DD-r²SCAN": 49, "HISS": 54, "r²SCAN": 36}, "Huang_Rhys_factor": {"HSE06": 6.2, "DD-r²SCAN": 6.7, "HISS": 8.0, "r²SCAN": 2.9}}, {"charge": -1, "net_spin_μB": 0, "structure_in_HSE06": "One Sc lies on a 4-fold site of Si, with 4 C at 2.10 to 2.14 Å.", "relaxation_energy_eV": {"HSE06": 0.44, "DD-r²SCAN": 0.47, "HISS": 0.53, "r²SCAN": 0.3}, "phonon_energy_meV": {"HSE06": 51, "DD-r²SCAN": 52, "HISS": 56, "r²SCAN": 48}, "Huang_Rhys_factor": {"HSE06": 7.7, "DD-r²SCAN": 8.0, "HISS": 8.6, "r²SCAN": 5.2}}], "electron_capture": {"reaction": "Sc_Si(0) + e⁻ → Sc_Si(-1)", "centre": "neutral", "energy_released_eV": {"HSE06": 2.67, "DD-r²SCAN": 2.87, "HISS": 2.98, "r²SCAN": 2.38}, "barrier_rests_on_an_extended_curve_in": "r²SCAN", "barrier_on_the_curves_eV": {"HSE06": "over 2.5", "DD-r²SCAN": "over 2.5", "HISS": "over 2.5", "r²SCAN": "over 2.5"}, "Marcus's_barrier_eV": {"HSE06": "over 2.5", "DD-r²SCAN": "over 2.5", "HISS": "over 2.5", "r²SCAN": "over 2.5"}, "emitted_light_eV": {"HSE06": 2.23, "DD-r²SCAN": 2.4, "HISS": 2.45, "r²SCAN": 2.07}, "its_width_at_0_K_eV": {"HSE06": 0.4, "DD-r²SCAN": 0.41, "HISS": 0.44, "r²SCAN": 0.36}, "absorbed_light_that_frees_the_carrier_eV": {"HSE06": 3.01, "DD-r²SCAN": 3.24, "HISS": 3.46, "r²SCAN": 2.54}, "doubts_on_the_cross_section": "In HSE06 the capture releases over three times its relaxation energy, where one vibration gives far too little, and other routes usually take over.", "direct_multiphonon_cross_section_at_300_K_cm²": {"HSE06": "under 1e-24", "DD-r²SCAN": "under 1e-24", "HISS": "under 1e-24", "r²SCAN": "under 1e-24"}, "in_HSE06": {"coupling_eV_per_u½Å": 0.018, "coupling_taken_at": "Sc_Si(-1)", "Sommerfeld_factor_at_300_K": 1.0}}, "hole_capture": {"reaction": "Sc_Si(-1) + h⁺ → Sc_Si(0)", "centre": "attractive", "energy_released_eV": {"HSE06": 0.47, "DD-r²SCAN": 0.64, "HISS": 0.7, "r²SCAN": 0.23}, "barrier_rests_on_an_extended_curve_in": "HSE06, DD-r²SCAN, HISS and r²SCAN", "barrier_on_the_curves_eV": {"HSE06": 0.02, "DD-r²SCAN": 0.07, "HISS": 0.03, "r²SCAN": 0.01}, "Marcus's_barrier_eV": {"HSE06": 0.0, "DD-r²SCAN": 0.03, "HISS": 0.02, "r²SCAN": 0.0}, "emitted_light_eV": {"HSE06": 0.13, "DD-r²SCAN": 0.26, "HISS": 0.22, "r²SCAN": 0.06}, "absorbed_light_that_frees_the_carrier_eV": {"HSE06": 0.91, "DD-r²SCAN": 1.1, "HISS": 1.23, "r²SCAN": 0.53}, "doubts_on_the_cross_section": "A value over 2.6e-14 cm² passes what s-wave scattering allows at 300 K, so it only shows that the capture is very fast.", "direct_multiphonon_cross_section_at_300_K_cm²": {"HSE06": 1.6e-13, "DD-r²SCAN": 6.6e-14, "HISS": 1e-13, "r²SCAN": 1.6e-13}, "its_range_among_the_hybrids_in_decades": 0.4, "in_HSE06": {"coupling_eV_per_u½Å": 0.053, "coupling_taken_at": "Sc_Si(0)", "Sommerfeld_factor_at_300_K": 13.0, "coefficient_at_300_K_cm³_per_s": 1.4e-06, "cross_section_cm²": {"150 K": 3e-13, "450 K": 1.1e-13}, "its_activation_energy_near_300_K_eV": -0.02}}, "agreement_between_methods": {"the_level_lies": {"in the gap's lower half": "HSE06, DD-r²SCAN, HISS and r²SCAN"}, "the_lower_barrier_on_the_curves_is": {"the hole's": "HSE06, DD-r²SCAN, HISS and r²SCAN"}, "the_electron's_capture_is": {"inverted": "HSE06, DD-r²SCAN, HISS and r²SCAN"}, "the_hole's_capture_is": {"inverted": "HSE06, DD-r²SCAN, HISS and r²SCAN"}, "range_of_λ_among_the_hybrids_as_percent_of_its_mean": 25}, "atoms_in_HSE06": {"orbital_that_takes_the_carrier": "By Löwdin's projections at x = 0.5 and one k-point, which can make like atoms differ, it has 43% on C4 (mostly p), 11% on Sc1 (mostly d), 6% on C7 (mostly p) and 5% on C8 (mostly p), and 8% on the half of the atoms that is furthest from the defect.", "bonds_and_near_distances_that_change_most_Å_from_0_to_-1": ["C5–Sc1 2.963 → 3.028", "C4–Sc1 2.163 → 2.104", "Si1–C4 1.879 → 1.830", "Si3–C4 1.866 → 1.824", "C4–Si2 1.864 → 1.825", "Si2–C6 1.874 → 1.900"], "columns": "atom | place at x = 0, in Å from the defect's middle | move to x = 1, in Å | moments at x = 0 and 1, in μB | Bader charges likewise", "nearest_atoms": ["Sc1 | 0.00 0.00 0.00 | 0.00 -0.07 0.05 | 0.12 0.00 | 1.79 1.80", "C1 | -1.72 -1.06 -0.56 | -0.03 -0.01 -0.02 | 0.01 0.00 | -2.74 -2.78", "C2 | 1.72 -1.06 -0.56 | 0.02 0.00 -0.01 | 0.02 0.00 | -2.74 -2.78", "C3 | 0.00 -0.06 2.14 | 0.00 0.00 0.05 | 0.00 0.00 | -2.75 -2.78", "C4 | 0.00 2.07 -0.61 | 0.00 -0.13 0.03 | 0.43 0.00 | -2.37 -2.78", "C5 | 0.00 -0.06 -2.96 | 0.00 0.00 -0.02 | 0.02 0.00 | -2.82 -2.84", "Si1 | 0.00 1.77 -2.47 | 0.00 -0.01 0.07 | 0.04 0.00 | 2.85 2.86", "Si2 | -1.60 2.65 0.15 | 0.06 -0.01 -0.04 | 0.03 0.00 | 2.86 2.87", "Si3 | 1.60 2.66 0.15 | -0.06 -0.02 -0.04 | 0.03 0.00 | 2.86 2.87", "C6 | -1.54 2.60 2.02 | 0.00 0.00 -0.01 | 0.00 0.00 | -2.86 -2.86", "C7 | -1.54 4.40 -0.50 | -0.01 0.00 0.01 | 0.06 0.00 | -2.81 -2.87", "C8 | 1.56 4.42 -0.50 | 0.01 0.00 0.01 | 0.05 0.00 | -2.81 -2.86"]}, "curves_in_HSE06": {"columns": "x | Q in u½Å | the cell's energy in eV above its own minimum, of Sc_Si(0) | of Sc_Si(-1). Brackets mark a point that the curve leaves out, as one charge's electrons are changing their state there or before it, and a dash one that wasn't obtained.", "points": ["-2.84 | -3.07 | 2.587 | 4.726", "-2.08 | -2.24 | 1.395 | 3.143", "-1.37 | -1.48 | 0.604 | 1.913", "-0.69 | -0.75 | 0.151 | 0.993", "0.00 | 0.00 | 0.000 | 0.353", "0.25 | 0.27 | 0.019 | 0.200", "0.50 | 0.54 | 0.072 | 0.089", "0.75 | 0.81 | 0.154 | 0.022", "1.00 | 1.08 | 0.254 | 0.000", "1.63 | 1.76 | (0.420) | 0.141", "2.29 | 2.48 | – | 0.600", "2.97 | 3.21 | – | 1.399", "3.69 | 3.99 | – | 2.598"]}, "repeats": {"HSE06_in_96_sites_at_one_k_point": {"level_above_valence_band_eV": 0.51, "distance_u½Å": 1.07, "relaxation_energies_eV": [0.32, 0.44], "barriers_eV": {"electron": "over 2.5", "hole": 0.03}}, "HSE06_in_320_sites_at_one_k_point": {"note": "A relaxation energy is a rough one, from an extended curve.", "level_above_valence_band_eV": 0.45, "distance_u½Å": 1.09, "relaxation_energies_eV": [0.37, 0.44], "barriers_eV": {"electron": "over 2.5", "hole": 0.01}, "cross_sections_at_300_K_cm²": {"electron": "under 1e-24", "hole": 2.2e-13}}}, "host_crystal": {"primitive_cell_Å": ["3.0779 0.0000 0.0000", "-1.5390 2.6655 0.0000", "0.0000 0.0000 10.0772"], "supercell_matrix": [[0, 4, 0], [2, -1, -1], [-5, -2, 0]], "nearest_image_Å": 12.3, "means_over_directions_in_r²SCAN": {"optical_permittivity": 6.64, "static_permittivity": 10.0, "mean_longitudinal_optical_phonon_meV": 121}, "masses_of_one_band_and_valley_in_HSE06": {"electron": {"density_of_states": 0.35, "harmonic_mean": 0.34}, "hole": {"density_of_states": 1.6, "harmonic_mean": 0.68}}}, "run_times": ["HSE06 relaxation and search for lower electronic states in our DFT code, 3 runs (160 atoms): 22 to 30 s each on one H200.", "HSE06 in our DFT code: both charges' relaxations, the points of both curves, and the searches for lower electronic states, 3 runs (96 to 320 atoms): 71 to 235 s each on one H200.", "HSE06 relaxation of the perfect supercell, and band edges in the primitive cell, in our DFT code, 3 runs (96 to 320 atoms): 11 to 17 s each on one H200.", "HSE06 electron–phonon couplings with the band edges in our DFT code, 2 runs (160 to 320 atoms): 87 to 191 s each on one H200.", "DD-r²SCAN in our DFT code: both charges' relaxations, the points of both curves, and the searches for lower electronic states (160 atoms): 184 s on one H200.", "DD-r²SCAN relaxation of the perfect supercell, and band edges in the primitive cell, in our DFT code (160 atoms): 15 s on one H100.", "HISS in our DFT code: both charges' relaxations, the points of both curves, and the searches for lower electronic states (160 atoms): 220 s on one H200.", "HISS relaxation of the perfect supercell, and band edges in the primitive cell, in our DFT code (160 atoms): 33 s on one H200.", "r²SCAN in our DFT code: both charges' relaxations, the points of both curves, and the searches for lower electronic states (160 atoms): 420 s on 32 vCPUs (AMD EPYC).", "r²SCAN relaxation of the perfect supercell, and band edges in the primitive cell, in our DFT code (160 atoms): 17 s on 32 vCPUs (AMD EPYC).", "two points in the RPA on HSE06's orbitals in our DFT code, in the small cell, 2 runs (96 atoms): 113 to 197 s each on one H200."]}